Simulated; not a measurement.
{"formula": "TiCoRhZn", "space_group": "F-43m", "property": "altermagnetism and spin splitting", "method": {"name": "r²SCAN", "program": "dft", "known_error": "Its classing of a given order agreed with a second analysis for all 137 antiferromagnets in our tests, so it is as sure as the calculated order and structure."}, "notes": ["The remaining notes are on the crystal's structure and ground state.", "r²SCAN puts the magnetic metals Cr, Fe and Co too low in energy beside many of their compounds, so one that has been made can seem unstable, most of all where that element is among its competing phases.", "r²SCAN can give a metal moments that are too large, or that the real one lacks, and can choose the wrong order."], "values": {"is_altermagnet": false, "largest_spin_moment_within_a_sphere_μB": 0.89}, "structure": {"cell": {"a": 5.923}, "sites": [["Ti", "4a", 0, 0, 0], ["Co", "4c", 0.25, 0.25, 0.25], ["Rh", "4d", 0.75, 0.75, 0.75], ["Zn", "4b", 0.5, 0.5, 0.5]], "relaxed_in": "r²SCAN", "starting_structure": "a calculated one from the Open Quantum Materials Database"}, "ground_state": {"method": "r²SCAN", "program": "dft", "energy_above_hull_meV_per_atom": 34, "magnetic_order": "antiferromagnetic"}, "notes_on_the_results": {"notes": ["In the calculated order, spins are opposed in 2/3 of the Co–Co pairs at 4.19 Å and in none at 5.92 Å. The real crystal's pattern can be another.", "It isn't an altermagnet, since a translation takes one spin's atoms to the other's, which makes the two spins' bands the same at every k-point. None of the orders that were searched is one."]}}